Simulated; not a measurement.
{"formula": "SrMgN", "space_group": "Cmcm", "property": "orbital make-up of the electronic states", "method": {"name": "r²SCAN+rVV10, with Löwdin's projections of the states", "program": "our DFT code", "known_error": "In our tests on 61 crystals, our DFT code and VASP agreed within 0.05 eV on a centre and 1 point on a share nine times in ten, but another choice of orbitals often changes a share by 10 to 60% of itself, and typically moves a centre by 0.1 eV, or by 0.3 for an early metal's d and 0.7 for a metal's p."}, "notes": ["Our DFT code projects the states on free atoms' orbitals, made orthogonal by Löwdin's method, and our own script averages over energy, so counts and shares are approximate.", "A shell's centre is the mean energy of the middle 80% of its filled states, over all its element's atoms, and its marks are the means around their 10% and 90% points. Its count includes its share of the bonds, so a formally empty shell has one too.", "What a shell has below the lowest energy that is counted, as in the 2s bands of N, O and F, is left out, so its count can be short.", "Energies are from the Fermi level, and states are counted down to −12 eV. A shell may have gaps between its marks, so its centre is a mean and needn't be a level. Weight in a distant band can pull a mark far out, and the centre too.", "Densities of states are of both spins, and are converged to about 5%, except beside narrow peaks and in dips. Those at the Fermi level are averaged over about 0.1 eV, so beside a steep edge they take in its tail.", "The rest of the states lies in shells that aren't named, such as most elements' outer s, or in no orbital, as between the atoms. Most metals' empty p shells aren't projected on, so their neighbours' counts and shares take in part of that weight.", "The empty d shell of Sr is projected on for the shares, and not for the counts.", "The d shell of Sr is wide enough to take in part of the neighbours' states, so its weight at the Fermi level can be too high."], "values": {"filled_shells": {"N 2p": {"electrons_per_atom": 5.0, "centre_eV": -2.94, "lower_mark_eV": -4.5, "upper_mark_eV": -1.9}}, "states_at_the_fermi_level_per_eV_per_atom": 0.29, "mean_states_per_eV_per_atom_in_ranges_from_the_fermi_level": {"−1.5 to 0 eV": 0.21, "−0.3 to 0 eV": 0.28, "0 to 0.3 eV": 0.3, "0 to 1.5 eV": 0.31}, "shares_at_the_fermi_level_percent": {"Sr 4d": 62, "N 2p": 9, "the rest": 29}, "states_at_the_fermi_level_per_eV_per_atom_of_its_element": {"Sr 4d": 0.55, "N 2p": 0.078}}, "structure": {"cell": {"a": 3.532, "b": 18.542, "c": 4.091}, "sites": [["Sr", "4c", 0, 0.1011, 0.25], ["Mg", "4c", 0, 0.2682, 0.25], ["N", "4c", 0, 0.6982, 0.25]], "relaxed_in": "r²SCAN+rVV10", "starting_structure": "a calculated one from the Alexandria database"}, "ground_state": {"method": "r²SCAN+rVV10", "program": "our DFT code", "energy_above_hull_meV_per_atom": 22, "magnetic_order": "none"}, "notes_on_the_results": {"notes": ["Within 1.5 eV of the Fermi level the density of states, per eV and atom and averaged over about 0.1 eV, is highest (0.36) at +0.40 eV. Within 1.5 eV of the Fermi level it is lowest (0.13) at the lower end of that range."]}, "run_times": {"this_property": ["Our DFT code, r²SCAN+rVV10 single point with density of states, 2 runs (6 atoms, 900 k-points, 5,776-point k-mesh for the density of states): 22 to 26 s each on 16 vCPUs (AMD EPYC).", "Of these, the runs added for the analysis of the shells (methods run: r²SCAN+rVV10) used 6.9 vCPU-minutes.", "Of these, the runs added for the analysis of the Fermi level (methods run: r²SCAN+rVV10) used 5.9 vCPU-minutes.", "A calculation may also rest on runs that weren't added for it."]}}